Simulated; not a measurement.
{"formula": "Nb14RhGa", "space_group": "Cmmm", "property": "orbital make-up of the electronic states", "method": {"name": "r²SCAN, with Löwdin's projections of the states", "program": "our DFT code", "known_error": "In our tests on 61 crystals, our DFT code and VASP agreed within 0.05 eV on a centre and 1 point on a share nine times in ten, but another choice of orbitals often changes a share by 10 to 60% of itself, and typically moves a centre by 0.1 eV, or by 0.3 for an early metal's d and 0.7 for a metal's p."}, "notes": ["Our DFT code projects the states on free atoms' orbitals, made orthogonal by Löwdin's method, and our own script averages over energy, so counts and shares are approximate.", "A shell's centre is the mean energy of the middle 80% of its filled states, over all its element's atoms, and its marks are the means around their 10% and 90% points. Its count includes its share of the bonds, so a formally empty shell has one too.", "Energies are from the Fermi level, and states are counted down to −12 eV, or −17 for Nb 4d, Ga 4s and Ga 4p. A shell may have gaps between its marks, so its centre is a mean and needn't be a level. Weight in a distant band can pull a mark far out, and the centre too.", "Densities of states are of both spins, and are converged to about 5%, except beside narrow peaks and in dips. Those at the Fermi level are averaged over about 0.1 eV, so beside a steep edge they take in its tail.", "The rest of the states lies in shells that aren't named, such as most elements' outer s, or in no orbital, as between the atoms. Most metals' empty p shells aren't projected on, so their neighbours' counts and shares take in part of that weight."], "values": {"filled_shells": {"Nb 4d": {"electrons_per_atom": 4.2, "centre_eV": -1.81, "lower_mark_eV": -3.6, "upper_mark_eV": -0.4}, "Rh 4d": {"electrons_per_atom": 8.1, "centre_eV": -3.27, "lower_mark_eV": -4.1, "upper_mark_eV": -1.4}, "Ga 4s": {"electrons_per_atom": 1.1, "centre_eV": -7.12, "lower_mark_eV": -7.9, "upper_mark_eV": -2.8}, "Ga 4p": {"electrons_per_atom": 2.4, "centre_eV": -2.82, "lower_mark_eV": -4.6, "upper_mark_eV": -0.7}}, "states_at_the_fermi_level_per_eV_per_atom": 0.87, "mean_states_per_eV_per_atom_in_ranges_from_the_fermi_level": {"−1.5 to 0 eV": 1.26, "−0.3 to 0 eV": 1.02, "0 to 0.3 eV": 0.88, "0 to 1.5 eV": 0.73}, "shares_at_the_fermi_level_percent": {"Nb 4d": 80, "Rh 4d": 4, "Ga 4p": 3, "the rest": 13}, "states_at_the_fermi_level_per_eV_per_atom_of_its_element": {"Nb 4d": 0.79, "Rh 4d": 0.52, "Ga 4s": 0.058, "Ga 4p": 0.37}}, "structure": {"cell": {"a": 6.693, "b": 9.161, "c": 9.147}, "sites": [["Nb", "2a", 0, 0, 0], ["Nb", "2b", 0.5, 0, 0], ["Nb", "4e", 0.25, 0.25, 0], ["Nb", "4f", 0.25, 0.25, 0.5], ["Nb", "8n", 0, 0.2451, 0.2577], ["Nb", "8o", 0.2578, 0, 0.2545], ["Rh", "2c", 0.5, 0, 0.5], ["Ga", "2d", 0, 0, 0.5]], "relaxed_in": "r²SCAN", "starting_structure": "a calculated one from the Alexandria database"}, "ground_state": {"method": "r²SCAN", "program": "our DFT code", "energy_above_hull_meV_per_atom": 43, "magnetic_order": "none"}, "notes_on_the_results": {"notes": ["Within 1.5 eV of the Fermi level the density of states, per eV and atom and averaged over about 0.1 eV, is highest (1.41) at −0.50 eV. Within 1.5 eV of the Fermi level it is lowest (0.59) at +0.85 eV."]}, "run_times": {"this_property": ["Our DFT code, r²SCAN single point with density of states (16 atoms, 196 k-points, 1,008-point k-mesh for the density of states): 29 s on 16 vCPUs (AMD EPYC)."]}}